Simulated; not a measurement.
{"formula": "CsTlCoI4", "space_group": "P2_1/m", "property": "Bader charges", "method": {"name": "r²SCAN+U+rVV10 (U = 2.3 eV on Co), with Bader's analysis of the density", "program": "our DFT code", "known_error": "In our tests on over 100 crystals, our DFT code's and VASP's mean charges of an element differed by 0.01 e in the median, and by about 0.3 e at most, in perchlorates, where our DFT code's match a calculation with all the electrons."}, "notes": ["Sites are numbered by element in the order of the structure's list, and are given only where an element's atoms differ by 0.05 e or more.", "A Bader charge is not an oxidation state: in a salt it's usually smaller, and in an alloy it also counts how the atoms share the space.", "Our own script averages the atoms' charges, and gives any maximum of the density on a bond between two like atoms of a non-metal or metalloid to those atoms.", "The values leave out spin–orbit coupling.", "The remaining notes are on the crystal's structure and ground state.", "In our tests on five chlorides and bromides, the gap in r²SCAN with a U was up to 1.5 eV too narrow.", "With spin–orbit coupling a gap in r²SCAN+U+rVV10 is usually too narrow, so it needn't be nearer the real one than the gap without.", "r²SCAN+U+rVV10 can choose the wrong magnetic order, or give one to a crystal that really has none."], "caution": "The crystal's structure or ground state is in some doubt; see the notes after the results.", "structure": {"cell": {"a": 7.688, "b": 7.934, "c": 10.156, "beta": 108.97}, "sites": [["Cs", "2e", 0.198, 0.25, 0.0361], ["Tl", "2e", 0.2792, 0.25, 0.5783], ["Co", "2e", 0.7973, 0.25, 0.2249], ["I", "2e", 0.5777, 0.25, 0.3729], ["I", "2e", 0.6471, 0.25, 0.9518], ["I", "4f", 0.023, 0.5039, 0.2992]], "relaxed_in": "r²SCAN+U+rVV10 (U = 2.3 eV on Co)", "starting_structure": "a calculated one from the Alexandria database"}, "values": {"mean_charges_e": {"Cs": 0.81, "Tl": 0.66, "Co": 0.86, "I": -0.58}, "charges_of_unlike_sites_e": {"I1": -0.59, "I2": -0.63, "I3": -0.56}, "mean_basin_volumes_Å3": {"Cs": 38.6, "Tl": 35.5, "Co": 15.3, "I": 50.6}}, "ground_state": {"method": "r²SCAN+U+rVV10", "program": "our DFT code", "energy_above_hull_meV_per_atom": 14, "magnetic_order": "antiferromagnetic"}, "notes_on_the_results": {"notes": ["The remaining notes are on the crystal's structure and ground state.", "The crystal's relaxation moved far from the starting structure.", "The ground state's band edges weren't searched for again with spin–orbit coupling, so its gap with that may be too wide."]}, "run_times": {"this_property": ["Our DFT code, r²SCAN+U+rVV10 single point with Bader charges (28 atoms, 36 k-points, spin-polarised): 2.5 min on 16 vCPUs (Intel Xeon)."]}}